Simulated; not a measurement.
{"formula": "C15H9BrClF4IO3", "space_group": "P-1", "property": "orbital make-up of the electronic states", "method": {"name": "r²SCAN+rVV10, with Löwdin's projections of the states", "program": "our DFT code", "known_error": "In our tests on 61 crystals, our DFT code and VASP agreed within 0.05 eV on a centre and 1 point on a share nine times in ten, but another choice of orbitals often changes a share by 10 to 60% of itself, and typically moves a centre by 0.1 eV, or by 0.3 for an early metal's d and 0.7 for a metal's p."}, "notes": ["Our DFT code projects the states on free atoms' orbitals, made orthogonal by Löwdin's method, and our own script averages over energy, so counts and shares are approximate.", "A shell's centre is the mean energy of the middle 80% of its filled states, over all its element's atoms, and its marks are the means around their 10% and 90% points. Its count includes its share of the bonds, so a formally empty shell has one too.", "Energies are from the valence-band top, and states are counted down to −12 eV. A shell may have gaps between its marks, so its centre is a mean and needn't be a level. Weight in a distant band can pull a mark far out, and the centre too.", "The shares of the highest filled and the lowest empty state are means over any states that are degenerate with them. Those within 0.3 eV can differ, since a flatter band nearby can outweigh that state.", "The rest of the states lies in shells that aren't named, such as most elements' outer s, or in no orbital, as between the atoms.", "These states are calculated without spin–orbit coupling, which would split Br 4p and I 5p.", "The remaining notes are on the crystal's structure and ground state.", "In a crystal of molecules, the gap in r²SCAN+rVV10 was typically 35 to 45% narrower than by G₀W₀ in our tests."], "caution": "Some of these results are doubtful; see the notes after them.", "values": {"filled_shells": {"C 2p": {"electrons_per_atom": 2.6, "centre_eV": -5.04, "lower_mark_eV": -9.9, "upper_mark_eV": -1.0}, "H 1s": {"electrons_per_atom": 0.7, "centre_eV": -5.81, "lower_mark_eV": -10.1, "upper_mark_eV": -3.1}, "O 2p": {"electrons_per_atom": 4.5, "centre_eV": -4.49, "lower_mark_eV": -9.2, "upper_mark_eV": -1.2}, "I 5p": {"electrons_per_atom": 4.1, "centre_eV": -3.3, "lower_mark_eV": -6.7, "upper_mark_eV": -0.9}, "Br 4p": {"electrons_per_atom": 5.0, "centre_eV": -1.98, "lower_mark_eV": -5.1, "upper_mark_eV": -0.4}, "Cl 3p": {"electrons_per_atom": 5.6, "centre_eV": -1.35, "lower_mark_eV": -3.1, "upper_mark_eV": -0.8}, "F 2p": {"electrons_per_atom": 5.2, "centre_eV": -6.52, "lower_mark_eV": -10.1, "upper_mark_eV": -4.3}}, "shares_within_0.3_eV_of_the_valence_band_top_percent": {"C 2p": 59, "Br 4p": 32, "O 2p": 5, "Cl 3p": 2, "F 2p": 1, "the rest": 1}, "shares_within_0.3_eV_of_the_conduction_band_bottom_percent": {"C 2p": 46, "I 5p": 25, "Cl 3p": 7, "O 2p": 5, "F 2p": 4, "the rest": 12}, "shares_of_the_highest_filled_state_percent": {"C 2p": 60, "Br 4p": 29, "O 2p": 6, "Cl 3p": 2, "F 2p": 1, "the rest": 1}, "shares_of_the_lowest_empty_state_percent": {"C 2p": 44, "I 5p": 27, "Cl 3p": 6, "O 2p": 5, "F 2p": 4, "H 1s": 1, "the rest": 13}}, "structure": {"cell": {"a": 7.949, "b": 8.244, "c": 13.404, "alpha": 71.66, "beta": 87.46, "gamma": 86.38}, "sites": [["C", "2i", 0.0093, 0.331, 0.3727], ["C", "2i", 0.0482, 0.0737, 0.8622], ["C", "2i", 0.0761, -0.0013, 0.3682], ["C", "2i", 0.0892, 0.9376, 0.6302], ["C", "2i", 0.1069, 0.9036, 0.8916], ["C", "2i", 0.1227, 0.7727, 0.6261], ["C", "2i", 0.1629, 0.2016, 0.8389], ["C", "2i", 0.1734, 0.2656, 0.3695], ["C", "2i", 0.2122, 0.098, 0.3692], ["C", "2i", 0.2777, 0.8576, 0.9007], ["C", "2i", 0.3338, 0.1549, 0.8474], ["C", "2i", 0.3869, 0.0203, 0.3738], ["C", "2i", 0.3926, 0.9852, 0.8786], ["C", "2i", 0.3907, 0.4875, 0.1911], ["C", "2i", 0.4476, 0.416, 0.8479], ["H", "2i", 0.0179, 0.5404, 0.624], ["H", "2i", 0.0857, 0.8928, 0.1438], ["H", "2i", 0.1023, 0.8684, 0.368], ["H", "2i", 0.1181, 0.3343, 0.8141], ["H", "2i", 0.192, 1.0175, 0.6305], ["H", "2i", 0.2514, 0.7236, 0.6217], ["H", "2i", 0.3208, 0.7245, 0.9241], ["H", "2i", 0.508, 0.808, 0.3852], ["H", "2i", 0.527, 0.9535, 0.8844], ["O", "2i", 0.39, 0.8572, 0.3773], ["O", "2i", 0.4596, 0.2746, 0.8179], ["O", "2i", 0.4868, 0.9047, 0.6251], ["I", "2i", 0.3587, 0.4413, 0.3665], ["Br", "2i", 0.0487, 0.2702, 0.083], ["Cl", "2i", 0.2868, 0.3611, 0.5821], ["F", "2i", 0.2562, 0.5805, 0.1419], ["F", "2i", 0.3148, 0.5246, 0.8068], ["F", "2i", 0.4022, 0.3394, 0.1699], ["F", "2i", 0.4295, 0.379, 0.9539]], "relaxed_in": "r²SCAN+rVV10", "starting_structure": "a measured one from the Crystallography Open Database"}, "ground_state": {"method": "r²SCAN+rVV10", "program": "our DFT code", "energy_above_hull_meV_per_atom": 309, "magnetic_order": "none"}, "notes_on_the_results": {"notes": ["What a shell has below the lowest energy that is counted, as in the 2s bands of N, O and F, is left out, so its count can be short. That limit may run through a band here, so the marks and centres of H 1s and F 2p may depend on it."]}, "run_times": {"this_property": ["Our DFT code, r²SCAN+rVV10 single point with density of states (68 atoms, 48 k-points, 245-point k-mesh for the density of states): 5.5 min on 16 vCPUs (Intel Xeon)."]}}